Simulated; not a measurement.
{"step": "Rh(CH2CHCH2)3* + H* → Rh(CH2CHCH2)2* + CH3CHCH2*", "face": "Rh(111)", "about": "Part of a network of reactions for the thermal atomic layer deposition of Rh on itself. The slab was cut from the crystal at rev-vdW-DF2's lattice (a = 3.811 Å), and is 6.6 Å thick, with its lowest 50% of atoms held. In rev-vdW-DF2's tests of this slab with Cl, CO and an adatom, a finer k-mesh than the energies' moved an energy of adsorption by up to 0.01 eV (0.6%), a wider cell (where the site was the same) by 0.04 eV (2.1%), and more held layers by 0.06 eV (3.0%), where the percentages are of those energies' mean size. The clean slab has no moment in rev-vdW-DF2, but r²SCAN+rVV10 has a magnetic state that is 3 meV an atom lower, which isn't used.", "method": "Plane-wave PAW DFT in our DFT code. rev-vdW-DF2 made the structures and vibrations, from starts that learned potentials proposed, and r²SCAN+rVV10, optB88-vdW and RPBE are single points on those structures. optB88-vdW is close kin to rev-vdW-DF2, so their agreement shows little, and RPBE has no dispersion, so it binds large fragments too weakly. A star marks what is adsorbed. Each fragment is alone in its cell on a clean face, where a film that grows is crowded and rough. Energies are electronic, with no zero-point energy unless they say so. The slab is Rh100, with its lowest 50 atoms held, in a cell of 1.57 nm² by 27.5 Å, with a dipole correction. Its k-mesh is 2×2 shifted for structures and 3×3 for energies, which are extrapolated from a Gaussian smearing of 0.2 eV. Each energy had a search for lower electronic states. rev-vdW-DF2's also tested for a magnet, and the other methods have spin only where it found one. Wavenumbers are with the slab held still, so by the reduced mass the stretch of a bond to one of its atoms is too low, by up to about half where that atom is much the lighter. Reactants and products are each at their lowest found, and apart, from runs that aren't among those timed here. For a metal complex that any cycle doses, a whole silane, H2, O2, O3 and N2O, that is only among the forms in which it lands from the gas. Atoms count as bonded within 1.22 times the sum of their covalent radii plus 0.1 Å, and hollows of different stacking aren't told apart.", "search": "The learned potential PET-MAD began 64 scans, and refined the lowest. Another learned potential climbed from 32 copies of the lowest tops. A second search began from a low pose of Rh(CH2CHCH2)3* that DFT had relaxed. DFT tried 5 of the lowest paths, and a lower one may exist. Moves between sites and conformers are taken to be faster than the step. One calculator jumped between all these structures, which is the likely cause of any warning on its trajectory's energy.", "known_errors": ["Against 15 barriers of small molecules on Ru, Rh, Ir and NiAl, derived from measurements (three are those of functionals that match molecular beams, one of them RPBE), the mean absolute error was 0.41 eV (46% of the mean size) in rev-vdW-DF2, 0.50 (55%) in r²SCAN+rVV10, 0.35 (39%) in optB88-vdW and 0.16 (18%) in RPBE. On average rev-vdW-DF2 put the 7 from the gas 0.56 eV (77%) too low, the 5 splittings on the surface 0.29 eV (31%) too low and the 3 recombinations 0.28 eV (22%) too high. In rev-vdW-DF2, 29 differences between them of over 0.2 eV (0.87 on average) were 58% off, and 86% had the right sign. So rev-vdW-DF2 missed our pass mark (0.2 eV and 25%, with differences under 50% off and 85% right in sign). RPBE met it. Trends between faces are barely tested. No measured case had a halogen, a precursor or a large ligand, or was on Mo or a silicide.", "In all 26 whole reactions that were checked against tabulated enthalpies (of metal halides, carbonyls and RuO₄), all four methods put the way from the gaseous precursor to the film too far uphill, by a mean 1.6 to 1.9 eV a molecule (47% to 57% of the mean size). Their spread doesn't show this error, and how it's shared among the steps is unknown.", "A random 162 steps were searched again on PET-MAD alone, about three times as hard and from another seed. In rev-vdW-DF2 its top was over 0.1 eV lower (about 14% of a typical barrier) in 24, and that much higher in 11. Only 10 of the lower ones were converged saddles that lead to the products, and those were at most 0.5 eV lower.", "As a test of the program alone, VASP made r²SCAN+rVV10 single points on the same structures for 1099 steps of smaller fragments without spin. Its barriers differed from our DFT code's by a mean 0.004 eV (0.6% of their mean size), and by at most 0.03."], "outcome": "On the lowest proposed path DFT couldn't converge this step's saddle, so the barrier is only an estimate, which may be too high or too low. The top is no stationary point: DFT relaxed it with its reacting coordinates held where PET-MAD's path was highest, and with springs on any other bond within the adsorbate that was about to part. ", "reaction_energy_eV": {"rev-vdW-DF2": -0.54, "r²SCAN+rVV10": -0.57, "optB88-vdW": -0.65, "RPBE": -1.05, "range": "0.51 eV, 73% of their mean size (0.11 eV without RPBE)", "signs": "agree"}, "in_rev-vdW-DF2": {"apart": {"Rh(CH2CHCH2)3*": "Rh to 3 Rh; C to 1 Rh (×3); C to 2 Rh; H to 1 Rh", "H*": "H to 3 Rh", "Rh(CH2CHCH2)2*": "Rh to 3 Rh; C to 1 Rh (×3)", "CH3CHCH2*": "C to 1 Rh (×2)"}, "at_the_top": {"bonds_to_the_slab_Å": {"Rh1–Rh(s)": [2.58, 2.61, 2.63], "C7–Rh(s)": [2.11], "C10–Rh(s)": [2.12], "C18–Rh(s)": [2.32], "C21–Rh(s)": [2.17], "C23–Rh(s)": [2.17, 2.54], "H26–Rh(s)": [1.81]}, "own_bonds_Å": {"Rh1–C2": 2.14, "Rh1–C5": 2.24, "C2–C5": 1.42, "C5–C7": 1.47, "Rh1–C13": 2.23, "C10–C13": 1.47, "Rh1–C15": 2.13, "C13–C15": 1.41, "C18–C21": 1.46, "C21–C23": 1.45, "C18–H26": 1.32}, "bader_charge_e": -0.12, "bader_charges_e": {"Rh1": 0.26, "C2": -0.1, "C5": -0.05, "C7": -0.1, "C10": -0.11, "C13": -0.05, "C15": -0.11, "C18": -0.08, "C21": -0.07, "C23": -0.16}, "work_function_eV": {"clean": 5.42, "with_it": 4.4}, "d_band_centre_of_the_bonded_atoms_when_clean_eV": -1.77, "largest_move_of_a_slab_atom_Å": 0.28, "wavenumbers_cm-1": "337i 44 63 71 80 100 117 125 138 149 160 196 225 301 307 331 333 376 380 393 414 426 443 474 499 538 621 624 653 717 752 854 863 877 881 889 913 928 933 939 965 976 992 994 1012 1058 1122 1152 1169 1170 1185 1199 1212 1327 1345 1354 1383 1388 1395 1397 1445 1454 1461 2722 2904 2904 2972 2975 2975 2978 2985 2986 3001 3013 3023 3057 3070 3078"}}, "notes": ["Whatever has over nine atoms other than H is in a wider cell than the rest. Each energy is taken against its own cell's clean slab."], "run_times": ["a search for a fragment's poses with the learned potential PET-MAD (125 atoms): 641 s on 16 vCPUs (AMD EPYC).", "a search for a step's saddles with the learned potential PET-MAD, 2 runs (126 atoms): 5,773 to 7,501 s each on 16 vCPUs (AMD EPYC, AMD EPYC 9755).", "rev-vdW-DF2 search for a saddle and its ends in our DFT code, with the learned potential PET-MAD choosing the steps, 2 runs (126 atoms): 6,309 to 7,930 s each on 16 vCPUs (AMD EPYC).", "rev-vdW-DF2 relaxation of a slab in our DFT code (100 atoms): 59 s on 16 vCPUs (AMD EPYC).", "rev-vdW-DF2 single point on a slab in our DFT code, with a search for lower electronic states, 3 runs (100 to 126 atoms): 39 to 992 s each on 16 vCPUs (AMD EPYC).", "r²SCAN+rVV10 single point on a slab in our DFT code, with a search for lower electronic states, 2 runs (100 to 126 atoms): 298 to 456 s each on 16 vCPUs (AMD EPYC).", "optB88-vdW single point on a slab in our DFT code, with a search for lower electronic states, 2 runs (100 to 126 atoms): 86 to 182 s each on 16 vCPUs (AMD EPYC).", "RPBE single point on a slab in our DFT code, with a search for lower electronic states, 2 runs (100 to 126 atoms): 68 to 102 s each on 16 vCPUs (AMD EPYC).", "searches for saddles and their ends with a learned potential, and not DFT (126 atoms): 35 s on one shared H100.", "rev-vdW-DF2 force constants of an adsorbate by finite differences in our DFT code, 5 runs (126 atoms): 1,127 to 2,103 s each on 16 vCPUs (AMD EPYC, Intel Xeon)."]}